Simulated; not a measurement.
{"formula": "Tl2TcI2Cl4", "space_group": "C2/m", "property": "magnetocrystalline anisotropy and orbital moments", "method": {"name": "r²SCAN with spin–orbit coupling, in the projected form, by second variation", "program": "dft", "known_error": "On insulators with first-row d³ or high-spin d⁵ ions in our tests, it missed the measured anisotropy by up to 0.35 meV per magnetic atom. On eight of those in the DFT code, second variation missed by up to 0.13 meV, which was half of that crystal's measured value, and gave the wrong sign for one with a tiny anisotropy. r²SCAN has no unique form for spins that can tilt. On 60 random magnets with small cells, in the DFT code but with older PAW data and coarser k-meshes, the spin–orbit part in its multicollinear form, which we trust less, differed from the projected form's by a median of 21%, and had the other sign for 6. In the projected form, second variation came within 10% of self-consistent runs for 56 of the 58 of those that had both."}, "notes": ["These values belong to the calculated collinear order, which may well not be the real one, and another order would have others.", "With so heavy an element, second variation can be a third off a self-consistent result.", "With 4d and 5d ions we have set three insulators against measurements, whose sizes are uncertain by a factor of two or three. For SrRu₂O₆ and NaOsO₃ r²SCAN gave the measured easy axis, but a smaller size, by up to about five times, or fifteen with canting left out. For (NH₄)₂ReF₆, with rubidium standing in for its ammonium, it gave about twice the size that a powder's susceptibility suggests, and the other sign.", "The anisotropy is for 0 K, and includes the dipolar energy. We haven't tested the orbital moments against measurements.", "The remaining notes are on the crystal's structure and ground state.", "Without a U, the gap in r²SCAN+rVV10 of a compound with moments on an open d shell can be several times too narrow.", "r²SCAN+rVV10 can choose the wrong magnetic order, or give one to a crystal that really has none."], "caution": "Some of these results are doubtful; see the notes after them.", "structure": {"cell": {"a": 12.797, "b": 7.064, "c": 7.185, "beta": 124.39}, "sites": [["Tl", "4i", 0.2497, 0, 0.7949], ["Tc", "2a", 0, 0, 0], ["I", "4i", 0.2563, 0, 0.3109], ["Cl", "8j", 0.0228, 0.2352, 0.7925]], "relaxed_in": "r²SCAN+rVV10", "starting_structure": "a calculated one from the Alexandria database"}, "values": {"anisotropy_constant_MJ_per_m3": 0.082, "anisotropy_energy_meV_per_magnetic_atom": 0.14, "easy_axis": "[−0.13 −0.23 1]", "hard_axis": "[0.80 −0.01 1]", "direction_is_clear_of_the_known_error": false, "orbital_moments_μB": {"spins along [−0.13 −0.23 1]": {"Tc": 0.046, "Cl": 0.002}, "spins along [−0.02 1 0.18]": {"Tc": 0.044, "Cl": 0.002}}}, "ground_state": {"method": "r²SCAN+rVV10", "program": "dft", "energy_above_hull_meV_per_atom": 6, "magnetic_order": "antiferromagnetic"}, "notes_on_the_results": {"notes": ["In the calculated order, spins are opposed in all of the Tc–Tc pairs at 7.06 Å and in all at 7.19 Å. The real crystal's pattern can be another.", "Spin–orbit coupling is added to the collinear state by second variation. In r²SCAN the spin moments within atomic spheres are Tc ±2.03, Cl ±0.05 μB. Without spin–orbit coupling, and on a rough k-mesh, the gap is about 1.5 eV.", "The easiest direction comes out as [−0.13 −0.23 1]. Spins along [−0.02 1 0.18] cost 0.137 meV per magnetic atom more, and along [0.80 −0.01 1], the hardest, 2.758. The barrier between the first two is K = 0.082 MJ/m³. In our tests on insulators semilocal functionals have missed by as much as this K, so which direction is easiest is in some doubt. The order has less symmetry than the crystal, and this is for the domain whose spins are reversed by the shortest step along [1 −1 2] and kept by that along [112].", "In meV per magnetic atom, the energy along [−0.02 1 0.18] less that along [−0.13 −0.23 1] is made of +0.138 from spin–orbit coupling in second variation and −0.001 from the dipolar fields between the atoms (without a sample's shape). Half the change in each element's spin–orbit energy is Tl +0.027, Tc +0.036, I +0.071, Cl +0.005. That splits what two elements cause together equally between them, and would add up to the first part if second order were exact.", "Orbital moments are means over a site's atoms, projected on orthogonalised (Löwdin) atomic orbitals, in second variation, and positive where parallel to the atom's spin.", "The dipolar part is summed over the spin density of the run without spin–orbit coupling. It leaves out each atom's field on itself, taking an atom to be all the points that lie nearest to it. With touching spheres as the atoms, it would be −0.002 meV per magnetic atom, in place of −0.001.", "In its projected form, r²SCAN sees the spin density only along the direction that is being tested, so a tilt of the spins away from that direction has no exchange field.", "The finest k-mesh has 192 points, with a smearing of 0.05 eV. The directions are compared by their free energies at that smearing. The PAW data and the cutoff, of 528 eV, are the defaults of the DFT code."]}, "run_times": {"this_property": ["r²SCAN single point (18 atoms, 24 k-points, spin-polarised): 14 s on 8 vCPUs (Intel Xeon).", "NumPy and SciPy, dipolar sum over the spin density: 8 s on 8 vCPUs (Intel Xeon).", "r²SCAN single point with force-theorem magnetic anisotropy, continued from the converged state, 2 runs (18 atoms, 24 k-points, spin-polarised): 51 s and 3.2 min (192-point k-mesh for the non-self-consistent bands) on 8 vCPUs (Intel Xeon).", "Together these used 35 vCPU-minutes."]}}